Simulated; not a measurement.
{"formula": "LaInAl", "space_group": "Immm", "property": "Bader charges", "method": {"name": "r²SCAN, with Bader's analysis of the density", "program": "our DFT code", "known_error": "In our tests on over 100 crystals, our DFT code's and VASP's mean charges of an element differed by 0.01 e in the median, and by about 0.3 e at most, in perchlorates, where our DFT code's match a calculation with all the electrons."}, "notes": ["A Bader charge is not an oxidation state: in a salt it's usually smaller, and in an alloy it also counts how the atoms share the space.", "Our own script averages the atoms' charges, and gives any maximum of the density on a bond between two like atoms of a non-metal or metalloid to those atoms.", "Electrons between the atoms, as in an electride, count as an atom's unless the density has a maximum there."], "caution": "The crystal's structure or ground state is in some doubt; see the notes after the results.", "structure": {"cell": {"a": 4.598, "b": 9.021, "c": 7.986}, "sites": [["La", "4g", 0, 0.2514, 0], ["In", "4i", 0, 0, 0.3255], ["Al", "4j", 0.5, 0, 0.1591]], "relaxed_in": "r²SCAN", "starting_structure": "a calculated one from the Alexandria database"}, "values": {"mean_charges_e": {"La": 1.42, "In": -1.43, "Al": 0.01}, "mean_basin_volumes_Å3": {"La": 25.8, "In": 34.6, "Al": 22.4}}, "ground_state": {"method": "r²SCAN", "program": "our DFT code", "energy_above_hull_meV_per_atom": 19, "magnetic_order": "none"}, "notes_on_the_results": {"notes": ["The remaining notes are on the crystal's structure and ground state.", "The crystal's relaxation moved far from the starting structure."]}, "run_times": {"this_property": ["Our DFT code, r²SCAN single point with Bader charges (6 atoms, 540 k-points): 24 s on 4 vCPUs (AMD EPYC)."]}}